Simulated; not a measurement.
{"formula": "C16H19NO", "space_group": "P-1", "property": "electric field gradients and quadrupole couplings", "method": {"name": "r²SCAN+rVV10", "program": "dft", "known_error": "In our tests on 74 crystals, 83 quadrupole couplings of various elements lay typically 10% from the measured ones, and within 25% four times in five, though small ones can be far off."}, "notes": ["The gradients are for atoms at rest. Vzz is the tensor's principal value of largest size. A coupling is the size of eQVzz/h, for the isotope's tabulated quadrupole moment Q (Stone, IAEA, INDC(NDS)-0833, 2021). A site's number counts its element's sites in the structure's order.", "Our tests had no ²H, and no ¹⁴N in a molecule. Where water or a CH₃, NH₃ or NH₄ group turns, a measured coupling is an average, and can be far smaller.", "The remaining notes are on the crystal's structure and ground state.", "In a crystal of molecules, the gap in r²SCAN+rVV10 was typically 35 to 45% narrower than by G₀W₀ in our tests."], "caution": "Some of these results are doubtful; see the notes after them.", "structure": {"cell": {"a": 5.171, "b": 9.166, "c": 13.631, "alpha": 88.42, "beta": 89.04, "gamma": 78.01}, "sites": [["C", "2i", 0.0408, 0.2106, 0.0385], ["C", "2i", 0.0496, 0.5255, 0.1851], ["C", "2i", 0.0806, 0.2697, 0.9393], ["C", "2i", 0.0901, 0.0251, 0.2271], ["C", "2i", 0.0927, 0.9833, 0.3259], ["C", "2i", 0.1379, 0.3816, 0.7442], ["C", "2i", 0.1374, 0.4374, 0.6396], ["C", "2i", 0.1468, 0.6213, 0.1053], ["C", "2i", 0.1967, 0.5947, 0.6342], ["C", "2i", 0.2612, 0.1146, 0.1921], ["C", "2i", 0.263, 0.0297, 0.3905], ["C", "2i", 0.2926, 0.2142, 0.8823], ["C", "2i", 0.3034, 0.2588, 0.7798], ["C", "2i", 0.3242, 0.3355, 0.5714], ["C", "2i", 0.4383, 0.1152, 0.3547], ["C", "2i", 0.4393, 0.1568, 0.2561], ["H", "2i", 0.0405, 0.0867, 0.6483], ["H", "2i", 0.0431, 0.0113, 0.8224], ["H", "2i", 0.0664, 0.5531, 0.3864], ["H", "2i", 0.0551, 0.5534, 0.8482], ["H", "2i", 0.067, 0.6724, 0.6817], ["H", "2i", 0.2174, 0.4576, 0.224], ["H", "2i", 0.2599, 0.5517, 0.049], ["H", "2i", 0.1734, 0.64, 0.5591], ["H", "2i", 0.2835, 0.2235, 0.5704], ["H", "2i", 0.2607, -0.0019, 0.4678], ["H", "2i", 0.3072, 0.3812, 0.4964], ["H", "2i", 0.2836, 0.6837, 0.1369], ["H", "2i", 0.4334, 0.1924, 0.0694], ["H", "2i", 0.4013, 0.5894, 0.6558], ["H", "2i", 0.4518, 0.1278, 0.9109], ["H", "2i", 0.4502, 0.1911, 0.7332], ["H", "2i", 0.4219, 0.7786, 0.7726], ["H", "2i", 0.4249, 0.8488, 0.5966], ["H", "2i", 0.5297, 0.3248, 0.5938], ["O", "2i", 0.1839, 0.7925, 0.93], ["N", "2i", 0.2632, 0.1632, 0.0935]], "relaxed_in": "r²SCAN+rVV10", "starting_structure": "a measured one from the Crystallography Open Database"}, "values": {"sites": {"C1": {"Vzz_1e21_V_per_m2": 3.34, "asymmetry": 0.66}, "C2": {"Vzz_1e21_V_per_m2": 0.37, "asymmetry": 0.98}, "C3": {"Vzz_1e21_V_per_m2": 2.08, "asymmetry": 0.72}, "C4": {"Vzz_1e21_V_per_m2": 2.69, "asymmetry": 0.23}, "C5": {"Vzz_1e21_V_per_m2": 2.97, "asymmetry": 0.12}, "C6": {"Vzz_1e21_V_per_m2": 3.43, "asymmetry": 0.41}, "C7": {"Vzz_1e21_V_per_m2": -0.27, "asymmetry": 0.26}, "C8": {"Vzz_1e21_V_per_m2": 0.67, "asymmetry": 0.72}, "C9": {"Vzz_1e21_V_per_m2": 0.78, "asymmetry": 0.52}, "C10": {"Vzz_1e21_V_per_m2": -2.99, "asymmetry": 0.15}, "C11": {"Vzz_1e21_V_per_m2": 2.51, "asymmetry": 0.25}, "C12": {"Vzz_1e21_V_per_m2": 3.21, "asymmetry": 0.26}, "C13": {"Vzz_1e21_V_per_m2": 2.1, "asymmetry": 0.56}, "C14": {"Vzz_1e21_V_per_m2": 0.4, "asymmetry": 0.38}, "C15": {"Vzz_1e21_V_per_m2": 2.91, "asymmetry": 0.15}, "C16": {"Vzz_1e21_V_per_m2": 2.59, "asymmetry": 0.2}, "H1": {"Vzz_1e21_V_per_m2": 2.91, "asymmetry": 0.06, "isotope": "2H", "quadrupole_coupling_size_MHz": 0.201, "highest_NQR_line_MHz": 0.154}, "H2": {"Vzz_1e21_V_per_m2": 2.9, "asymmetry": 0.07, "isotope": "2H", "quadrupole_coupling_size_MHz": 0.2, "highest_NQR_line_MHz": 0.154}, "H3": {"Vzz_1e21_V_per_m2": 2.64, "asymmetry": 0.02, "isotope": "2H", "quadrupole_coupling_size_MHz": 0.182, "highest_NQR_line_MHz": 0.138}, "H4": {"Vzz_1e21_V_per_m2": 2.64, "asymmetry": 0.03, "isotope": "2H", "quadrupole_coupling_size_MHz": 0.183, "highest_NQR_line_MHz": 0.138}, "H5": {"Vzz_1e21_V_per_m2": 2.78, "asymmetry": 0.03, "isotope": "2H", "quadrupole_coupling_size_MHz": 0.192, "highest_NQR_line_MHz": 0.145}, "H6": {"Vzz_1e21_V_per_m2": 2.75, "asymmetry": 0.03, "isotope": "2H", "quadrupole_coupling_size_MHz": 0.19, "highest_NQR_line_MHz": 0.144}, "H7": {"Vzz_1e21_V_per_m2": 2.75, "asymmetry": 0.03, "isotope": "2H", "quadrupole_coupling_size_MHz": 0.19, "highest_NQR_line_MHz": 0.144}, "H8": {"Vzz_1e21_V_per_m2": 2.81, "asymmetry": 0.03, "isotope": "2H", "quadrupole_coupling_size_MHz": 0.194, "highest_NQR_line_MHz": 0.147}, "H9": {"Vzz_1e21_V_per_m2": 2.84, "asymmetry": 0.03, "isotope": "2H", "quadrupole_coupling_size_MHz": 0.196, "highest_NQR_line_MHz": 0.149}, "H10": {"Vzz_1e21_V_per_m2": 2.92, "asymmetry": 0.07, "isotope": "2H", "quadrupole_coupling_size_MHz": 0.202, "highest_NQR_line_MHz": 0.155}, "H11": {"Vzz_1e21_V_per_m2": 2.82, "asymmetry": 0.03, "isotope": "2H", "quadrupole_coupling_size_MHz": 0.195, "highest_NQR_line_MHz": 0.148}, "H12": {"Vzz_1e21_V_per_m2": 2.69, "asymmetry": 0.03, "isotope": "2H", "quadrupole_coupling_size_MHz": 0.186, "highest_NQR_line_MHz": 0.141}, "H13": {"Vzz_1e21_V_per_m2": 3.19, "asymmetry": 0.19, "isotope": "2H", "quadrupole_coupling_size_MHz": 0.221, "highest_NQR_line_MHz": 0.176}, "H14": {"Vzz_1e21_V_per_m2": 2.78, "asymmetry": 0.03, "isotope": "2H", "quadrupole_coupling_size_MHz": 0.192, "highest_NQR_line_MHz": 0.146}, "H15": {"Vzz_1e21_V_per_m2": 2.82, "asymmetry": 0.06, "isotope": "2H", "quadrupole_coupling_size_MHz": 0.195, "highest_NQR_line_MHz": 0.149}, "H16": {"Vzz_1e21_V_per_m2": 2.85, "asymmetry": 0.08, "isotope": "2H", "quadrupole_coupling_size_MHz": 0.197, "highest_NQR_line_MHz": 0.152}, "H17": {"Vzz_1e21_V_per_m2": 2.82, "asymmetry": 0.07, "isotope": "2H", "quadrupole_coupling_size_MHz": 0.195, "highest_NQR_line_MHz": 0.15}, "H18": {"Vzz_1e21_V_per_m2": 2.9, "asymmetry": 0.06, "isotope": "2H", "quadrupole_coupling_size_MHz": 0.201, "highest_NQR_line_MHz": 0.153}, "H19": {"Vzz_1e21_V_per_m2": 2.78, "asymmetry": 0.02, "isotope": "2H", "quadrupole_coupling_size_MHz": 0.192, "highest_NQR_line_MHz": 0.145}, "O": {"Vzz_1e21_V_per_m2": -14.9, "asymmetry": 0.31, "isotope": "17O", "quadrupole_coupling_size_MHz": 9.25, "highest_NQR_line_MHz": 2.72}, "N": {"Vzz_1e21_V_per_m2": -7.41, "asymmetry": 0.32, "Vzz_axis": "at 84° to the line to its nearest atom, an H", "isotope": "14N", "quadrupole_coupling_size_MHz": 3.66, "highest_NQR_line_MHz": 3.04}}}, "ground_state": {"method": "r²SCAN+rVV10", "program": "dft", "energy_above_hull_meV_per_atom": 135, "magnetic_order": "none"}, "notes_on_the_results": {"notes": ["By Löwdin's projections, N's p orbital along the axis of Vzz holds 1.60 electrons, and the two across it 1.24 each on average. These counts move charge from anions to cations, so they compare only between sites with like neighbours, and to about 0.03 electron. In our tests such counts followed large changes of a gradient, but not always those of about 10%.", "Where the asymmetry is near 1, Vzz's sign and axis say little.", "The remaining notes are on the crystal's structure and ground state.", "Its volume ends 8% smaller and its cell's b ends 6% shorter than in the measured structure from which it began. The calculation leaves out thermal and zero-point expansion."]}, "run_times": {"this_property": ["r²SCAN+rVV10 single point with electric field gradients (74 atoms, 64 k-points): 16 s on 16 vCPUs (AMD EPYC).", "r²SCAN+rVV10 single point (74 atoms, 64 k-points): 59 s on 16 vCPUs (Intel Xeon).", "Together these used 20 vCPU-minutes."]}}